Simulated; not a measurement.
{"formula": "C10H10O4", "space_group": "P-1", "property": "spin–orbit splittings at the band edges", "method": {"name": "r²SCAN with spin–orbit coupling", "program": "dft", "known_error": "In our tests on 11 semiconductors with no atom heavier than tellurium, r²SCAN's split-off energies were typically 5% under the measured ones (in Carrier and Wei, arXiv:cond-mat/0403409), while its gaps are usually too narrow, and its spin splittings have had only one test against measurement (Sakano et al., arXiv:1205.3005)."}, "notes": ["The bands, and so the gap, were made self-consistent with spin–orbit coupling, with no atom moved.", "The crystal has an inversion, which with time reversal keeps every level twofold, so no band's spins are split.", "Coordinates of k are in the reciprocal axes of the conventional cell."], "caution": "The crystal's structure or ground state is in some doubt; see the notes after the results.", "structure": {"cell": {"a": 6.904, "b": 7.925, "c": 8.34, "alpha": 98.85, "beta": 114.2, "gamma": 93.37}, "sites": [["C", "2i", 0.0192, 0.0982, 0.3786], ["C", "2i", 0.0554, 0.0806, 0.6762], ["C", "2i", 0.0741, 0.1765, 0.5552], ["C", "2i", 0.111, 0.3619, 0.3078], ["C", "2i", 0.1153, 0.1678, 0.8616], ["C", "2i", 0.3575, 0.6761, 0.0899], ["C", "2i", 0.4318, 0.8237, 0.4381], ["C", "2i", 0.4405, 0.7895, 0.7293], ["C", "2i", 0.4566, 0.9228, 0.3224], ["C", "2i", 0.4742, 0.8985, 0.6139], ["H", "2i", -0.0021, 0.4314, 0.3435], ["H", "2i", 0.1123, 0.0844, 0.9554], ["H", "2i", 0.1205, 0.4, 0.1913], ["H", "2i", 0.1332, 0.3126, 0.6044], ["H", "2i", 0.2032, 0.6391, 0.0904], ["H", "2i", 0.2688, 0.3871, 0.4208], ["H", "2i", 0.343, 0.6482, 0.9537], ["H", "2i", 0.3777, 0.6866, 0.3958], ["H", "2i", 0.4676, 0.8565, 0.8643], ["H", "2i", 0.4784, 0.6051, 0.1726], ["O", "2i", 0.0354, 0.1809, 0.2541], ["O", "2i", 0.1654, 0.3234, 0.9128], ["O", "2i", 0.3839, 0.6341, 0.6823], ["O", "2i", 0.4204, 0.8589, 0.1519]], "relaxed_in": "r²SCAN+rVV10", "starting_structure": "a measured one from the Crystallography Open Database"}, "values": {"r²SCAN_gap_without_the_coupling_eV": 1.69, "r²SCAN_gap_with_the_coupling_eV": 1.69, "valence_top_at": "zone-boundary point k = (0, 0.5, 0)", "conduction_bottom_at": "zone-boundary point k = (0, 0.5, 0)", "valence_spin_splitting_meV": 0, "valence_spin_splitting_coefficient_α_eV_Å": 0, "conduction_spin_splitting_meV": 0, "conduction_spin_splitting_coefficient_α_eV_Å": 0}, "ground_state": {"method": "r²SCAN+rVV10", "program": "dft", "energy_above_hull_meV_per_atom": 276, "magnetic_order": "none"}, "notes_on_the_results": {"notes": ["Without the coupling, neither edge is a threefold level that lies clear of the other bands, so no split-off energy is given.", "The remaining notes are on the crystal's structure and ground state.", "Its volume ends 6% smaller than in the measured structure from which it began. The calculation leaves out thermal and zero-point expansion.", "In our tests on crystals of molecules, so narrow a gap in r²SCAN+rVV10 was typically 25 to 40% narrower than HSE06's, which may itself be too narrow."]}, "run_times": {"this_property": ["r²SCAN single point, 2 runs (48 atoms): 8 s (112 k-points) and 16 s (36 k-points) on 16 vCPUs.", "r²SCAN single point with band energies, 3 runs (48 atoms, 36 k-points): from 5 s (bands at 24 k-points) to 33 s (bands at 124 k-points) on 16 vCPUs, summing to 43 s.", "r²SCAN+SOC single point with band energies (48 atoms, 36 k-points, with a search for the band edges over many further k-points): 24 s on 16 vCPUs (Intel Xeon).", "Together these used 24 vCPU-minutes."]}}